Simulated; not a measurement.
{"formula": "BaSrO2", "space_group": "R-3m", "property": "spin–orbit splittings at the band edges", "method": {"name": "r²SCAN with spin–orbit coupling", "program": "dft", "known_error": "In our tests on 11 semiconductors with no atom heavier than tellurium, r²SCAN's split-off energies were typically 5% under the measured ones (in Carrier and Wei, arXiv:cond-mat/0403409), while its gaps are usually too narrow, and its spin splittings have had only one test against measurement (Sakano et al., arXiv:1205.3005)."}, "notes": ["The bands, and so the gap, were made self-consistent with spin–orbit coupling, with no atom moved.", "The crystal has an inversion, which with time reversal keeps every level twofold, so no band's spins are split.", "Coordinates of k are in the reciprocal axes of the conventional cell.", "The remaining notes are on the crystal's structure and ground state.", "The gap in r²SCAN is typically 20 to 30% too narrow, by our tests."], "caution": "The crystal's structure or ground state is in some doubt; see the notes after the results.", "structure": {"cell": {"a": 3.775, "c": 18.623}, "sites": [["Ba", "3a", 0, 0, 0], ["Sr", "3b", 0, 0, 0.5], ["O", "6c", 0, 0, 0.2448]], "relaxed_in": "r²SCAN", "starting_structure": "a calculated one from the Materials Project"}, "values": {"r²SCAN_gap_without_the_coupling_eV": 3.03, "r²SCAN_gap_with_the_coupling_eV": 2.98, "valence_top_at": "zone-boundary point k = (0, 0.5, 1)", "conduction_bottom_at": "zone-boundary point k = (0, 0.5, 1)", "valence_split_off_energy_eV": 0.18, "valence_spin_splitting_meV": 0, "valence_spin_splitting_coefficient_α_eV_Å": 0, "conduction_spin_splitting_meV": 0, "conduction_spin_splitting_coefficient_α_eV_Å": 0}, "ground_state": {"method": "r²SCAN", "program": "dft", "energy_above_hull_meV_per_atom": 23, "magnetic_order": "none"}, "notes_on_the_results": {"notes": ["Without the coupling, the valence edge at the zone-boundary point k = (0, 0.5, 1) has three levels within 58 meV. With it, the second pair of levels there lies 36 meV lower than the first, and the third 200 meV lower. That fits one threefold level which the crystal field has split, with a split-off energy of 177 meV, though the levels' orbitals weren't examined.", "Without the coupling, the conduction edge isn't a threefold level that lies clear of the other bands, so it gets no split-off energy.", "The remaining notes are on the crystal's structure and ground state.", "Learned potentials relaxed some other structures of this formula and put them higher, and DFT didn't calculate them, so one may still be lower."]}, "run_times": {"this_property": ["r²SCAN+SOC single point with band energies (4 atoms, 108 k-points, with a search for the band edges): 15 s on 4 vCPUs (AMD EPYC)."]}}